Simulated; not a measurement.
{"formula": "RbAmPS4", "space_group": "P2_1/m", "property": "relaxed structure and formation energy", "method": {"name": "r²SCAN+rVV10", "program": "dft", "known_error": "On compounds of Pa to Cm in our tests, with or without rVV10, it missed over 50 measured formation enthalpies by 0.07 to 0.08 eV per atom and 147 volumes by 2.2% on average."}, "notes": ["DFT took every step of the relaxation. No distortion of lower symmetry was looked for, except any that an order of spins or orbitals brings, so the crystal may be unstable against one.", "The values with spin–orbit coupling rest on a further run, with no atom moved and the spins started along c. All the others leave it out. With Pa to Cm we haven't tested the coupling's effect on the formation energy against measurement, and it can differ much between functionals and between programs.", "The hull is built from a list of measured and predicted phases of these elements, in the same method. Most of those were relaxed by a learned potential and then loosely by DFT, which in a few left the potential's cell as it was.", "In our tests the cohesive energies of Th to Cm missed by up to 1 eV per atom.", "The density takes Am's mass number as 243.", "A label such as S1 counts that element's sites, in the structure's order.", "Nearly all the compounds of Am from which the hull is built are copies of like elements' compounds, so a missing competing phase is likelier than usual.", "A partly filled 5f shell has several states in r²SCAN, and a calculation can end in one that is up to 0.1 eV per atom above the lowest, with another gap and another ranking of the magnetic orders. In our tests against measurement, r²SCAN bound trivalent americium too weakly, by about 0.8 eV for each Am atom, and tetravalent by 0.4. So it can make americium divalent where it really isn't.", "The moments on americium are the spins alone, without the orbital moment. In trivalent americium, the usual kind, the orbital moment cancels the spin, so americium may really have no moment.", "Americium has no stable isotope, so this crystal is radioactive.", "Its two gaps alone don't show whether spin–orbit coupling has inverted the bands.", "With spin–orbit coupling a gap in r²SCAN+rVV10 is usually too narrow, unless the bands are inverted, so it needn't be nearer the real one than the gap without.", "r²SCAN+rVV10 can choose the wrong magnetic order, or give one to a crystal that really has none."], "caution": "Some of these results are doubtful; see the notes after them.", "structure": {"cell": {"a": 6.27, "b": 6.628, "c": 9.086, "beta": 109.36}, "sites": [["Rb", "2e", 0.1914, 0.25, 0.4182], ["Am", "2e", 0.2889, 0.25, 0.965], ["P", "2e", 0.6873, 0.25, 0.8036], ["S", "2e", 0.861, 0.25, 0.0397], ["S", "2e", 0.9003, 0.25, 0.677], ["S", "4f", 0.5182, 0.5012, 0.2411]], "relaxed_in": "r²SCAN+rVV10", "before_relaxation": {"source": "a guess, made by putting other elements into another crystal's structure, with its cell estimated from like compounds, by learned potentials and a fit to DFT's volumes", "space_group": "P2_1/m", "cell": {"a": 6.665, "b": 6.791, "c": 9.29, "beta": 107.38}, "sites": [["Rb", "2e", 0.226, 0.25, 0.4338], ["Am", "2e", 0.2723, 0.25, 0.9581], ["P", "2e", 0.6991, 0.25, 0.8146], ["S", "2e", 0.8679, 0.25, 0.0432], ["S", "2e", 0.8946, 0.25, 0.6782], ["S", "4f", 0.4988, 0.5054, 0.2269]]}}, "values": {"formation_energy_eV_per_atom": -1.286, "energy_above_hull_meV_per_atom": 29, "cohesive_energy_eV_per_atom": 4.04, "band_gap_eV": 0.37, "gap_is_direct": false, "least_direct_gap_eV": 0.43, "density_g_per_cm3": 4.55, "volume_Å3_per_atom": 25.45, "magnetic_order": "ferromagnetic", "kind_of_order_is_decided_in_this_method": false, "net_moment_μB_per_formula_unit": 7.0, "formation_energy_with_spin_orbit_eV_per_atom": -1.262, "band_gap_with_spin_orbit_eV": 0.05, "dimensions_of_bonding": 3, "is_polar": false, "nearest_neighbours_Å": {"P–S": 2.03, "Am–S": 2.93, "Rb–S": 3.38}, "neighbours": {"Rb": "8 S at 3.38 to 3.45 Å", "Am": "9 S (6 at 2.93 to 3.03 and 3 at 3.42 to 3.44 Å)", "P": "4 S (1 at 2.03, 2 at 2.05 and 1 at 2.06 Å)", "S1": "1 P at 2.06 Å, 4 Am (1 at 2.98, 1 at 3.42 and 2 at 3.44 Å) and 1 Rb at 3.38 Å", "S2": "1 P at 2.03 Å, 1 Am at 2.93 Å and 3 Rb at 3.42 Å", "S3": "1 P at 2.05 Å, 2 Am at 2.96 and 3.03 Å and 2 Rb at 3.43 and 3.45 Å"}, "shortest_distances_of_other_pairs_Å": {"Am–P": 3.29, "Rb–P": 3.84}, "lowest_mixture_of_other_formulas": [{"formula": "Rb3AmP2S8", "space_group": "P2_1", "share_of_atoms": 0.581, "formation_energy_eV_per_atom": -1.191, "structure_is_by_analogy": true}, {"formula": "RbAmP2S7", "space_group": "P2_1/c", "share_of_atoms": 0.203, "formation_energy_eV_per_atom": -0.98, "structure_is_by_analogy": true}, {"formula": "Am3S4", "space_group": "I-43d", "share_of_atoms": 0.194, "formation_energy_eV_per_atom": -2.194, "structure_is_by_analogy": true}, {"formula": "P", "share_of_atoms": 0.023}], "energy_above_that_mixture_meV_per_atom": 29}, "notes_on_the_results": {"notes": ["Through its 9 S, Am shares faces with 2 Am and 1 P, edges with 2 Am and 3 P, and corners with 4 Am. Through its 4 S, P shares a face with 1 Am, and edges with 3 Am. That count leaves out Rb.", "The formation energy is relative to bcc Rb, double hcp Am (antiferromagnetic in r²SCAN+rVV10, unlike the real metal), black P (measured enthalpies usually start from red P or else from white P, which lies higher) and orthorhombic S₈.", "Another structure of this formula, one built by analogy with a form of RbBaPS₄, in space group Pnma, lies 13 meV per atom above the crystal.", "The magnetic order is undecided, since the lowest states are too close to rank with confidence.", "The band gap runs from the top of the valence bands at Γ in the majority spin to the bottom of the conduction bands at the zone-boundary point k = (0.5, 0, 0) in the other. The least direct gap within one spin lies at the zone-boundary point k = (0.5, 0, 0). r²SCAN puts the filled 5f levels of americium too high and the empty ones too low, so the real gap may be much wider than r²SCAN's. Here k is in the reciprocal axes of the conventional cell."]}, "run_times": {"relaxation_and_ground_state": ["r²SCAN+rVV10 single point (14 atoms, 24 k-points, spin-polarised): 1.9 min on 4 vCPUs (Intel Xeon).", "r²SCAN+rVV10 single point, 26 runs (spin-polarised): from 19 s (14 atoms, 80 k-points, light settings) to 87 s (56 atoms, 18 k-points, light settings) on 16 vCPUs, summing to 17 min.", "r²SCAN+rVV10 relaxation, 2 runs (14 atoms, spin-polarised): 27 s (60 k-points, 2 steps) and 5.0 min (54 k-points, 13 steps) on 16 vCPUs.", "r²SCAN+rVV10 single point with band energies, 3 runs (14 atoms, spin-polarised): from 36 s (120 k-points, bands at 130 k-points) to 49 s (120 k-points, bands at 10 k-points) on 16 vCPUs, summing to 2.0 min.", "r²SCAN+rVV10+SOC single point with band energies, 2 runs (14 atoms, 36 k-points): 3.2 min (bands at 18 k-points) and 13 min (with a search for the band edges over many further k-points) on 16 vCPUs (Intel Xeon).", "Together these used 11 vCPU-hours."]}}